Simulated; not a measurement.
{"formula": "CrNi14Ga", "space_group": "P4/mmm", "property": "electric field gradients and quadrupole couplings", "method": {"name": "r²SCAN", "program": "our DFT code", "known_error": "In our tests on 74 crystals, none a known magnet or with a U, 83 quadrupole couplings lay typically 10% from the measured ones, but small ones can be far off, and in four salts with nearly degenerate d orbitals Fe's Mössbauer splittings were mostly 1.6 to 3 times too large."}, "notes": ["The gradients are for atoms at rest. Vzz is the tensor's principal value of largest size. A coupling is the size of eQVzz/h, for the isotope's tabulated quadrupole moment Q (Stone, IAEA, INDC(NDS)-0833, 2021). A site's number counts its element's sites in the structure's order.", "The gradients are those of the magnetic state, whose order, uneven filling of the orbitals or slight distortion can give a site a gradient or an asymmetry that the structure's symmetry forbids. Where it makes a site's atoms differ, the largest is given. An NQR line leaves out the hyperfine field of that order, which would split it.", "The remaining notes are on the crystal's structure and ground state.", "r²SCAN puts the magnetic metals Cr, Fe and Co too low in energy beside many of their compounds, so one that has been made can seem unstable, most of all where that element is among its competing phases.", "r²SCAN can give a metal moments that are too large, or that the real one lacks, and can choose the wrong order."], "caution": "Some of these results are doubtful; see the notes after them.", "structure": {"cell": {"a": 4.96, "c": 7.034}, "sites": [["Cr", "1a", 0, 0, 0], ["Ni", "1b", 0, 0, 0.5], ["Ni", "1d", 0.5, 0.5, 0.5], ["Ni", "2e", 0, 0.5, 0.5], ["Ni", "2f", 0, 0.5, 0], ["Ni", "8r", 0.2493, 0.2493, 0.2551], ["Ga", "1c", 0.5, 0.5, 0]], "relaxed_in": "r²SCAN", "starting_structure": "a calculated one from the Alexandria database"}, "values": {"sites": {"Cr": {"Vzz_1e21_V_per_m2": -0.35, "asymmetry": 0.0, "isotope": "53Cr", "quadrupole_coupling_size_MHz": 1.25, "highest_NQR_line_MHz": 0.626}, "Ni1": {"Vzz_1e21_V_per_m2": 3.69, "asymmetry": 0.0, "isotope": "61Ni", "quadrupole_coupling_size_MHz": 14.4, "highest_NQR_line_MHz": 7.22}, "Ni2": {"Vzz_1e21_V_per_m2": -0.26, "asymmetry": 0.0, "isotope": "61Ni", "quadrupole_coupling_size_MHz": 1.0, "highest_NQR_line_MHz": 0.501}, "Ni3": {"Vzz_1e21_V_per_m2": -1.41, "asymmetry": 0.62, "isotope": "61Ni", "quadrupole_coupling_size_MHz": 5.53, "highest_NQR_line_MHz": 2.94}, "Ni4": {"Vzz_1e21_V_per_m2": -2.07, "asymmetry": 0.06, "isotope": "61Ni", "quadrupole_coupling_size_MHz": 8.12, "highest_NQR_line_MHz": 4.06}, "Ni5": {"Vzz_1e21_V_per_m2": 1.27, "asymmetry": 0.2, "isotope": "61Ni", "quadrupole_coupling_size_MHz": 4.97, "highest_NQR_line_MHz": 2.5}, "Ga": {"Vzz_1e21_V_per_m2": 0.09, "asymmetry": 0.0, "Vzz_axis": "along c", "isotope": "69Ga", "quadrupole_coupling_size_MHz": 0.378, "highest_NQR_line_MHz": 0.189}}}, "ground_state": {"method": "r²SCAN", "program": "our DFT code", "energy_above_hull_meV_per_atom": 23, "magnetic_order": "ferrimagnetic"}, "notes_on_the_results": {"notes": ["At Ga, a coarser mesh of k-points changes the gradient by 6%.", "By Löwdin's projections, Ga's p orbital along the axis of Vzz holds 0.96 electrons, and the two across it 0.95 each on average. These counts move charge from anions to cations, so they compare only between sites with like neighbours, and to about 0.03 electron. In our tests an imbalance of under 0.2 electron followed the gradient poorly.", "The gradient at Ni1, Ni2, Ni3, Ni4 and Ni5 is less sure than the known error says. In our repeats of gradients over 0.3 × 10²¹ V/m² that passed our other checks, our DFT code's and VASP's sizes differed by over a quarter at 17 of 48 sites of Ni and 12 of 44 of Ir, against 4% of all others.", "At Cr, Ni1, Ni2, Ni3, Ni4 and Ni5, a coarser mesh of k-points may change the gradient by up to a quarter, or by 0.04 × 10²¹ V/m² where it is small."]}, "run_times": {"this_property": ["Our DFT code, r²SCAN single point with electric field gradients, 2 runs (16 atoms, spin-polarised): 61 s (490 k-points) and 94 s (1,134 k-points) on 16 vCPUs (AMD EPYC).", "Our DFT code, r²SCAN single point (16 atoms, 1,210 k-points, spin-polarised): 86 s on 16 vCPUs (AMD EPYC).", "Together these used 64 vCPU-minutes."]}}